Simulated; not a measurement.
{"material": "Ni₅Al₃ with Sb on 2 of 9 Al sites", "family": "alloyed compounds of solder joints and wire bonds", "design": {"compound": "Ni5Al3", "pad_additive": "none", "pad_percent": 20, "solder_additive": "Sb", "solder_percent": 20}, "formula": "Ni15Al7Sb2", "started_from": "a structure of the plain compound from a list of calculated crystals, which a learned potential may have relaxed", "space_group_of_that_start": "Cmmm", "method": "r²SCAN, at 0 K, with the cell and atoms relaxed and without spin–orbit coupling", "check_against_measurements": {"summary": "For plain compounds the change of volume passed its check against diffraction, where differences between two missed by 1.6 percentage points (root mean square, 106 crystals), or 2.1 for those of Fe and Co (19). So did an additive's effect on it in alloys without Fe or Co, missing by 0.8 in 10 series. The heat was compared with calorimetry on 52 crystals, and on 11 additions, whose effects it missed by 3.7 kJ for each mole of atoms, against a bar of 2.5, and the energy above rivals is unchecked.", "properties": {"change of volume": {"bar": "missed, with an error in an additive's effect of 1.01 percentage points in alloys with Fe or Co, the only ones that missed, against a bar of 1 and 1.7 for predicting no change", "least_change_taken_as_resolved": "2.2 percentage points"}, "heat of reaction": {"bar": "missed, with an error in a change of 11 kJ for each mole of atoms, against a bar of 8 and 27 for predicting no change", "least_change_taken_as_resolved": "11.1 kJ/mol of atoms"}}}, "warnings": "The compound is in the lowest of the ordered structures that were tried, which isn't always the one that is known, and it may form only when hot or under pressure. Most measured compounds of Cu, Ni, Fe and Co give out more heat than is calculated, so a positive heat needn't mean that one doesn't form. The rivals are the elements and a list of binary compounds, calculated in the same way, with no solid solutions or ternary compounds. Phonons aren't tested.", "volume_change_on_forming_from_the_solid_elements_percent": -13.62, "heat_of_formation_kJ_per_mole_of_atoms": -40.38, "energy_above_its_rivals_kJ_per_mole_of_atoms": 6.51, "rivals_lowest_mixture_by_shares_of_the_atoms": {"Ni3Al": 0.167, "Ni5Al3": 0.667, "NiSb": 0.167}, "largest_move_of_an_atom_on_relaxing_angstrom": 0.11, "largest_strain_of_the_cells_shape_percent": 1.2, "passes_the_test_of_stability": false, "test_of_stability": "On relaxing, no atom moves by over 0.6 Å and the cell's shape strains by at most 12%. The crystal also lies at most 5 kJ for each mole of atoms above its rivals, or, if the compound without additives already lies above its own rivals, at most 5 kJ more than that.", "volume_cubic_angstrom_per_atom": 11.962, "density_g_per_cm3": 7.594, "structure_before_relaxing": {"cell_angstrom": [[5.3521, -3.342, 0.0], [5.3521, 3.342, 0.0], [-2.6289, 0.0, 8.0279]], "symbols": ["Al", "Al", "Al", "Ni", "Ni", "Ni", "Ni", "Ni", "Al", "Al", "Sb", "Ni", "Ni", "Ni", "Ni", "Ni", "Al", "Al", "Sb", "Ni", "Ni", "Ni", "Ni", "Ni"], "fractional_positions": [[0.5, 0.5, 0.0], [0.42638, 0.42638, 0.64724], [0.24029, 0.24029, 0.01942], [0.0, 0.0, 0.0], [0.16667, 0.66667, 0.16667], [0.33333, 0.83333, 0.83333], [0.10966, 0.557, 0.83333], [0.557, 0.10966, 0.83333], [0.16667, 0.16667, 0.66667], [0.09305, 0.09305, 0.31391], [0.90695, 0.90695, 0.68609], [0.66667, 0.66667, 0.66667], [0.83333, 0.33333, 0.83333], [0.0, 0.5, 0.5], [0.77633, 0.22367, 0.5], [0.22367, 0.77633, 0.5], [0.83333, 0.83333, 0.33333], [0.75971, 0.75971, 0.98058], [0.57362, 0.57362, 0.35276], [0.33333, 0.33333, 0.33333], [0.5, 0.0, 0.5], [0.66667, 0.16667, 0.16667], [0.443, 0.89034, 0.16667], [0.89034, 0.443, 0.16667]]}, "structure_after_relaxing": {"cell_angstrom": [[5.3757, -3.3003, 0.014], [5.3757, 3.3003, 0.014], [-2.6195, -0.0, 8.0836]], "symbols": ["Al", "Al", "Al", "Ni", "Ni", "Ni", "Ni", "Ni", "Al", "Al", "Sb", "Ni", "Ni", "Ni", "Ni", "Ni", "Al", "Al", "Sb", "Ni", "Ni", "Ni", "Ni", "Ni"], "fractional_positions": [[0.50226, 0.50226, -0.00407], [0.42826, 0.42826, 0.64708], [0.23937, 0.23937, 0.02122], [0.00325, 0.00325, 0.00632], [0.16158, 0.66663, 0.16179], [0.34024, 0.83309, 0.83769], [0.12268, 0.54229, 0.83917], [0.54229, 0.12268, 0.83917], [0.16996, 0.16996, 0.66716], [0.09301, 0.09301, 0.3093], [0.90416, 0.90416, 0.69179], [0.66382, 0.66382, 0.67054], [0.83309, 0.34024, 0.83769], [0.01355, 0.48672, 0.49908], [0.78903, 0.20787, 0.50038], [0.20787, 0.78903, 0.50038], [0.83516, 0.83516, 0.32278], [0.76054, 0.76054, 0.9798], [0.5725, 0.5725, 0.35552], [0.32897, 0.32897, 0.32905], [0.48672, 0.01355, 0.49908], [0.66663, 0.16158, 0.16179], [0.44637, 0.88868, 0.16364], [0.88868, 0.44637, 0.16364]]}, "additives_sites": "One ordered arrangement, the lowest that the learned potential PET-MAD found on relaxing candidates. It also gave the starting volume.", "unused_percentage": "Where the design's additive is \"none\", nothing is added, and the percentage beside it has no effect.", "run_times": ["search of arrangements with the learned potential PET-MAD (24 atoms): 49 s on 16 vCPUs (Intel Xeon).", "r²SCAN relaxation of the cell, 2 runs (24 atoms): 680 to 1,059 s each on 16 vCPUs (Intel Xeon).", "r²SCAN bands in the DFT code (24 atoms): 214 s on 16 vCPUs (Intel Xeon)."]}